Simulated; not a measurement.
{"material": "amorphous La₀.₇Si₀.₃O₁.₄₁N₀.₁₆ on GaN", "family": "amorphous insulators on GaN and silicon carbide", "design": {"channel": "GaN", "host": "La", "guest": "Si", "share": 0.3, "nitrogen": 0.1}, "what": "one cell of amorphous La₀.₇Si₀.₃O₁.₄₁N₀.₁₆", "formula": "La28N6O57Si12", "method": "Quenched from the melt with the learned potential PET-MAD, which also gave the vibrations, and relaxed with its cell in r²SCAN (our DFT code). The gap with vibrations is from one snapshot, so its difference from the gap at rest is noisy. A gap is at Γ. It passes over one filled level for every 20 anions, and up to as many empty ones that are spread over fewer than ten atoms. The optical permittivity is from r²SCAN in VASP.", "check_against_measurements": {"summary": "Barriers for holes were compared with 18 photoemission values from three groups, mostly of simple oxides on GaN. A change of insulator within one group's values was 0.63 eV off, against 1.03 eV for predicting no change, but among the metal oxides alone it was hardly better than predicting no change. Barriers for electrons failed the same check (1.6 eV off, no better than no change), and oxynitrides, the interface's own dipole and the other properties are unchecked.", "properties": {"barrier for holes": {"bar": "missed, with an error in a change of 0.63 eV, where 0.5 was allowed and predicting no change gives 1.03", "least_change_taken_as_resolved": "0.65 eV"}}, "failed": {"barrier for electrons": "an error in a change of 1.63 eV, against a bar of 0.50 and 1.60 for predicting no change"}}, "known_limit": "Against 12 measured cases on GaN and SiC, ten of this method's conduction edges were within about 0.8 eV, as often high as low. MgO's was about 3 eV too low, and that of an oxide of Al and Ti 1.5 eV too high. So a change in the barrier for electrons between insulators was no better than predicting none.", "caveats": ["By our own rule, a cell is partly crystallised if its cations' strongest Bragg peak is over half a perfect crystal's. Glassy ones have 0.15 to 0.4 of it, and some lie between.", "The hybrid's gaps of these glasses can miss those of real films by about 2 eV either way. Silica's is 9.9 eV against a measured 8.9 (Afanas'ev and Stesmans, 2000), and MgO's barriers on GaN are 2.3 eV for holes and 0.1 for electrons, against a measured 1.2 and 2.8 (Supardan and colleagues, 2019)."], "quench_ps": 14.1, "partly_crystallised": false, "density_g_cm3": 5.355, "optical_permittivity_zz": 3.789, "gap_ev": {"r2scan": 3.654, "hse06": 4.568, "dielectric_dependent_pbe0": 5.415, "dielectric_dependent_pbe0_with_vibrations": 5.195}, "cations": {"La": {"anions_around": 6.75, "median_bond_angstrom": 2.498}, "Si": {"anions_around": 4.0, "median_bond_angstrom": 1.643}}, "largest_force_left_ev_angstrom": 0.055, "structure_from_learned_potential": {"lattice_angstrom": [[11.729, 0.0, 0.0], [0.0, 11.729, 0.0], [0.0, 0.0, 11.729]], "sites_fractional": [["O", 0.0717, 0.729, 0.7043], ["O", 0.4429, 0.4355, 0.4765], ["O", 0.6057, 0.3535, 0.8922], ["Si", 0.9462, 0.6019, 0.9699], ["O", 0.4444, 0.0921, 0.5854], ["O", 0.0176, 0.5833, 0.3776], ["La", 0.4107, 0.2454, 0.4353], ["O", 0.7454, 0.5098, 0.2183], ["O", 0.024, 0.1456, 0.2001], ["La", 0.8634, 0.3275, 0.2371], ["O", 0.1393, 0.9601, 0.5255], ["O", 0.5833, 0.5898, 0.6182], ["Si", 0.7857, 0.9709, 0.6068], ["La", 0.396, 0.6352, 0.5266], ["O", 0.9052, 0.0341, 0.5754], ["La", 0.8881, 0.8364, 0.166], ["O", 0.0828, 0.9492, 0.1074], ["La", 0.6822, 0.1058, 0.3479], ["O", 0.9834, 0.9196, 0.8059], ["La", 0.2538, 0.8713, 0.0582], ["La", 0.0747, 0.0512, 0.6929], ["Si", 0.3635, 0.4183, 0.0256], ["Si", 0.022, 0.0714, 0.0786], ["N", 0.2389, 0.7626, 0.4301], ["O", 0.3768, 0.8309, 0.2562], ["La", 0.6748, 0.5096, 0.0155], ["O", 0.4928, 0.4157, 0.0779], ["O", 0.7274, 0.7452, 0.2867], ["Si", 0.3966, 0.0799, 0.2277], ["O", 0.1506, 0.3418, 0.7901], ["La", 0.199, 0.2598, 0.1893], ["O", 0.9177, 0.2235, 0.776], ["La", 0.6737, 0.7567, 0.5047], ["O", 0.0859, 0.2073, 0.5561], ["Si", 0.4678, 0.1927, 0.6791], ["N", 0.8879, 0.0364, 0.0404], ["O", 0.3036, 0.5313, 0.6626], ["La", 0.0053, 0.3409, 0.9215], ["La", 0.4558, 0.4681, 0.2695], ["O", 0.8414, 0.6247, 0.516], ["La", 0.187, 0.3833, 0.5849], ["La", 0.5376, 0.2103, 0.0328], ["La", 0.7786, 0.8931, 0.8718], ["Si", 0.4956, 0.7316, 0.8784], ["O", 0.7221, 0.0373, 0.7112], ["La", 0.1008, 0.5542, 0.1896], ["N", 0.9241, 0.7141, 0.8798], ["O", 0.3401, 0.6077, 0.3135], ["Si", 0.7589, 0.0848, 0.0819], ["La", 0.859, 0.571, 0.7195], ["La", 0.497, 0.4654, 0.7537], ["La", 0.2653, 0.1944, 0.8489], ["O", 0.5729, 0.6322, 0.1668], ["O", 0.677, 0.071, 0.9658], ["O", 0.2446, 0.3293, 0.3666], ["O", 0.0781, 0.5453, 0.9624], ["O", 0.714, 0.9912, 0.1823], ["O", 0.6033, 0.589, 0.3798], ["O", 0.7055, 0.9618, 0.493], ["O", 0.0346, 0.3735, 0.14], ["O", 0.1942, 0.7321, 0.1902], ["N", 0.859, 0.493, 0.9245], ["O", 0.416, 0.0242, 0.1024], ["O", 0.355, 0.4838, 0.9067], ["O", 0.3571, 0.277, 0.6747], ["O", 0.4183, 0.2182, 0.217], ["La", 0.3315, 0.9377, 0.4461], ["O", 0.7303, 0.8027, 0.0401], ["O", 0.5746, 0.2725, 0.6448], ["Si", 0.9333, 0.5253, 0.4719], ["Si", 0.0332, 0.7923, 0.8248], ["O", 0.7973, 0.8368, 0.6486], ["O", 0.8549, 0.4204, 0.4214], ["O", 0.2824, 0.4574, 0.1301], ["O", 0.4709, 0.8268, 0.5483], ["O", 0.4781, 0.1398, 0.807], ["O", 0.4839, 0.0375, 0.3268], ["O", 0.4344, 0.7719, 0.9972], ["O", 0.1024, 0.1502, 0.9913], ["O", 0.7661, 0.3992, 0.6727], ["O", 0.268, 0.0688, 0.2819], ["La", 0.4413, 0.9313, 0.7246], ["La", 0.05, 0.7729, 0.4952], ["O", 0.9612, 0.8819, 0.3512], ["O", 0.3941, 0.7249, 0.7819], ["O", 0.3337, 0.2825, 0.0087], ["N", 0.7255, 0.2156, 0.1372], ["La", 0.9043, 0.2759, 0.5739], ["O", 0.5677, 0.6132, 0.8827], ["La", 0.5693, 0.8413, 0.1394], ["La", 0.7224, 0.2242, 0.7949], ["Si", 0.2853, 0.7337, 0.2971], ["La", 0.2183, 0.6101, 0.8213], ["N", 0.0003, 0.4724, 0.5903], ["O", 0.8625, 0.1869, 0.3853], ["O", 0.5771, 0.8377, 0.8374], ["O", 0.1499, 0.7885, 0.9042], ["La", 0.654, 0.4303, 0.5046], ["O", 0.9406, 0.6444, 0.1043], ["O", 0.5961, 0.2844, 0.3788], ["Si", 0.6741, 0.6196, 0.2626], ["La", 0.0239, 0.061, 0.3881], ["O", 0.2632, 0.0139, 0.7724]]}, "structure_after_r2scan": {"lattice_angstrom": [[11.63, 0.046, 0.105], [0.046, 11.813, -0.061], [0.105, -0.061, 11.789]], "sites_fractional": [["O", 0.0931, 0.7459, 0.7013], ["O", 0.4408, 0.4356, 0.4758], ["O", 0.6036, 0.3509, 0.8938], ["Si", 0.949, 0.6058, 0.9627], ["O", 0.4468, 0.0896, 0.5792], ["O", 0.0245, 0.582, 0.382], ["La", 0.4088, 0.2467, 0.433], ["O", 0.7451, 0.5093, 0.2183], ["O", 0.0168, 0.1489, 0.1983], ["La", 0.8588, 0.3236, 0.2394], ["O", 0.1388, 0.9653, 0.5238], ["O", 0.5855, 0.589, 0.6179], ["Si", 0.7863, 0.9697, 0.6073], ["La", 0.3954, 0.6365, 0.5291], ["O", 0.9036, 0.0389, 0.5786], ["La", 0.8892, 0.8401, 0.1691], ["O", 0.0827, 0.9527, 0.1124], ["La", 0.6808, 0.1013, 0.3526], ["O", 0.9873, 0.9241, 0.8078], ["La", 0.2538, 0.8682, 0.066], ["La", 0.0755, 0.0557, 0.691], ["Si", 0.3608, 0.4193, 0.0262], ["Si", 0.0203, 0.0721, 0.0783], ["N", 0.2411, 0.7654, 0.4372], ["O", 0.3749, 0.8285, 0.2562], ["La", 0.6749, 0.5085, 0.0163], ["O", 0.4902, 0.4155, 0.0798], ["O", 0.7266, 0.7442, 0.2875], ["Si", 0.3918, 0.078, 0.2277], ["O", 0.1458, 0.3206, 0.7847], ["La", 0.1955, 0.2611, 0.1881], ["O", 0.9116, 0.2244, 0.7772], ["La", 0.6777, 0.7558, 0.5039], ["O", 0.0839, 0.2092, 0.5503], ["Si", 0.469, 0.1896, 0.6733], ["N", 0.8877, 0.0337, 0.0373], ["O", 0.3043, 0.5284, 0.665], ["La", 0.0027, 0.3404, 0.9187], ["La", 0.4501, 0.4695, 0.2697], ["O", 0.8442, 0.626, 0.5165], ["La", 0.1861, 0.3816, 0.5875], ["La", 0.5366, 0.21, 0.0368], ["La", 0.7829, 0.8946, 0.8733], ["Si", 0.5016, 0.7299, 0.876], ["O", 0.7173, 0.0298, 0.7142], ["La", 0.0942, 0.5559, 0.1874], ["N", 0.9317, 0.7126, 0.8678], ["O", 0.3365, 0.6086, 0.3168], ["Si", 0.758, 0.0823, 0.0829], ["La", 0.8446, 0.5717, 0.7204], ["La", 0.4988, 0.4628, 0.7537], ["La", 0.2692, 0.1878, 0.8505], ["O", 0.5722, 0.6329, 0.1672], ["O", 0.672, 0.0646, 0.9713], ["O", 0.245, 0.3302, 0.3628], ["O", 0.0801, 0.5438, 0.9571], ["O", 0.7167, 0.9907, 0.1859], ["O", 0.6008, 0.5902, 0.3804], ["O", 0.7055, 0.9614, 0.4952], ["O", 0.0296, 0.3756, 0.1414], ["O", 0.1871, 0.7336, 0.2006], ["N", 0.8583, 0.4983, 0.9224], ["O", 0.4093, 0.0218, 0.1018], ["O", 0.355, 0.4847, 0.9083], ["O", 0.3574, 0.2739, 0.6725], ["O", 0.4151, 0.2152, 0.2162], ["La", 0.3334, 0.9392, 0.449], ["O", 0.733, 0.8046, 0.0399], ["O", 0.5772, 0.2687, 0.6395], ["Si", 0.9376, 0.5254, 0.4752], ["Si", 0.0405, 0.798, 0.8223], ["O", 0.8066, 0.8362, 0.6423], ["O", 0.859, 0.4224, 0.4223], ["O", 0.278, 0.4606, 0.1311], ["O", 0.4743, 0.826, 0.5481], ["O", 0.4824, 0.1381, 0.8006], ["O", 0.4829, 0.0345, 0.3214], ["O", 0.4394, 0.7722, 0.9952], ["O", 0.1027, 0.1496, 0.9922], ["O", 0.7575, 0.4001, 0.6744], ["O", 0.2631, 0.0695, 0.2859], ["La", 0.4502, 0.9306, 0.7241], ["La", 0.048, 0.7774, 0.4988], ["O", 0.96, 0.885, 0.354], ["O", 0.4, 0.7219, 0.7815], ["O", 0.33, 0.2847, 0.0097], ["N", 0.7236, 0.2136, 0.1362], ["La", 0.9022, 0.2786, 0.5755], ["O", 0.574, 0.6109, 0.8802], ["La", 0.5693, 0.8416, 0.1395], ["La", 0.7163, 0.2188, 0.7934], ["Si", 0.2822, 0.7348, 0.3024], ["La", 0.2223, 0.6173, 0.8218], ["N", 0.9986, 0.4725, 0.5954], ["O", 0.8582, 0.1876, 0.3897], ["O", 0.5853, 0.8323, 0.8329], ["O", 0.1511, 0.7921, 0.9095], ["La", 0.653, 0.4303, 0.5004], ["O", 0.9425, 0.6524, 0.096], ["O", 0.5971, 0.2823, 0.378], ["Si", 0.6721, 0.6198, 0.2626], ["La", 0.0265, 0.0627, 0.3869], ["O", 0.2689, 0.0124, 0.7666]]}, "run_times": ["r²SCAN and HSE06 on the channel's crystal in our DFT code (4 atoms): 11 s on 16 vCPUs (Intel Xeon).", "melt, quench and vibrations of the glass with PET-MAD, 6 runs (103 atoms): 1,411 to 2,425 s each on 4 vCPUs (AMD EPYC).", "r²SCAN relaxation of the glass in our DFT code, 6 runs (103 atoms): 121 to 479 s each on 16 vCPUs (AMD EPYC).", "levels of the glass in our DFT code, once with HSE06 and twice with dielectric-dependent PBE0, 6 runs (103 atoms): 259 to 692 s each on 16 vCPUs (AMD EPYC, Intel Xeon).", "melt and quench of the insulator on the channel with PET-MAD, 10 runs (279 atoms): 893 to 1,565 s each on 16 vCPUs (AMD EPYC, Intel Xeon).", "r²SCAN relaxation of the stack in our DFT code, 10 runs (369 atoms): 496 to 1,208 s each on 16 vCPUs (AMD EPYC, Intel Xeon)."]}